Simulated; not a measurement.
{"formula": "Pd2Ag2Bi", "space_group": "C2/m", "property": "plasma frequency and Fermi velocity", "method": {"name": "r²SCAN", "program": "The DFT code and BoltzTraP2 26.3.1", "known_error": "In our tests on 28 metals, its plasma frequencies missed the measured ones by 13% in the median and were mostly too high, most of all in the magnets Fe and FeSn, at 1.7 and 2.6 times the measured."}, "notes": ["BoltzTraP2 interpolated the bands from 621 irreducible k-points. The sums over the Fermi surface are at 300 K, without spin–orbit coupling. The plasma frequency is Drude's, unscreened. All electrons are taken to have one mean free path λ, which isn't calculated. Correlations that make electrons heavier are left out."], "values": {"plasma_frequency_eV": 5.55, "rms_fermi_velocity_1e5_m_per_s": 7.76, "resistivity_times_mean_free_path_1e-16_ohm_m2": 13.1, "lowest_plasma_frequency_eV": 4.35, "highest_plasma_frequency_eV": 6.66, "resistivity_times_mean_free_path_along_best_axis_1e-16_ohm_m2": 9.57, "resistivity_times_mean_free_path_along_worst_axis_1e-16_ohm_m2": 20.5}, "structure": {"cell": {"a": 8.625, "b": 4.281, "c": 6.201, "beta": 127.97}, "sites": [["Pd", "4i", 0.4016, 0, 0.2021], ["Ag", "4i", 0.1929, 0, 0.596], ["Bi", "2a", 0, 0, 0]], "relaxed_in": "r²SCAN", "starting_structure": "a calculated one from the Alexandria database"}, "ground_state": {"method": "r²SCAN", "program": "dft", "energy_above_hull_meV_per_atom": 73, "magnetic_order": "none"}, "notes_on_the_results": {"notes": ["The plasma frequency is 6.66 eV at 9° from a, 5.41 along b and 4.35 at 9° from the normal to the ab plane, with a root mean square of 5.55. On their own k-mesh, these sums have 0.35 states per eV and atom at the Fermi level.", "The resistivity times λ is 9.57 × 10⁻¹⁶ Ω m² at 7° from a, 13.3 along b and 20.5 at 7° from the normal to the ab plane, with a harmonic mean of 13.1."]}, "run_times": {"this_property": ["r²SCAN single point with band energies, 2 runs (5 atoms, 567 k-points): 18 s (bands at 242 k-points) and 22 s (bands at 320 k-points) on 4 vCPUs (AMD EPYC).", "r²SCAN single point with band energies (5 atoms, 567 k-points, bands at 621 k-points): 11 s on 16 vCPUs (AMD EPYC).", "BoltzTraP2, band interpolation and Boltzmann transport, 2 runs (5 atoms, 3 bands): 9 s (621 irreducible k-points) and 11 s (242 irreducible k-points) on 4 vCPUs (AMD EPYC).", "Together these used 6.9 vCPU-minutes."]}}